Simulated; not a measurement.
{"formula": "Ca2NbO4", "space_group": "Pbam", "property": "electric field gradients and quadrupole couplings", "method": {"name": "r²SCAN", "program": "dft", "known_error": "In our tests on 74 crystals, 83 quadrupole couplings of various elements lay typically 10% from the measured ones, and within 25% four times in five, though small ones can be far off."}, "notes": ["The gradients are for atoms at rest. Vzz is the tensor's principal value of largest size. A coupling is the size of eQVzz/h, for the isotope's tabulated quadrupole moment Q (Stone, IAEA, INDC(NDS)-0833, 2021). A site's number counts its element's sites in the structure's order."], "caution": "Some of these results are doubtful; see the notes after them.", "values": {"sites": {"Ca1": {"Vzz_1e21_V_per_m2": -3.78, "asymmetry": 0.27, "isotope": "43Ca", "quadrupole_coupling_size_MHz": 3.72, "highest_NQR_line_MHz": 0.792}, "Ca2": {"Vzz_1e21_V_per_m2": -3.49, "asymmetry": 0.44, "isotope": "43Ca", "quadrupole_coupling_size_MHz": 3.44, "highest_NQR_line_MHz": 0.722}, "Nb": {"Vzz_1e21_V_per_m2": -4.06, "asymmetry": 0.9, "Vzz_axis": "at 15° to its shortest bond (to O)", "isotope": "93Nb", "quadrupole_coupling_size_MHz": 31.4, "highest_NQR_line_MHz": 4.87}, "O1": {"Vzz_1e21_V_per_m2": -2.67, "asymmetry": 0.44, "isotope": "17O", "quadrupole_coupling_size_MHz": 1.65, "highest_NQR_line_MHz": 0.479}, "O2": {"Vzz_1e21_V_per_m2": 2.04, "asymmetry": 0.63, "isotope": "17O", "quadrupole_coupling_size_MHz": 1.26, "highest_NQR_line_MHz": 0.355}, "O3": {"Vzz_1e21_V_per_m2": -1.66, "asymmetry": 0.81, "isotope": "17O", "quadrupole_coupling_size_MHz": 1.03, "highest_NQR_line_MHz": 0.281}}}, "structure": {"cell": {"a": 5.793, "b": 9.715, "c": 6.298}, "sites": [["Ca", "4g", 0.078, 0.6792, 0], ["Ca", "4h", 0.0735, 0.6749, 0.5], ["Nb", "4e", 0, 0, 0.2292], ["O", "4g", 0.2463, 0.4497, 0], ["O", "4h", 0.2258, 0.955, 0.5], ["O", "8i", 0.1234, 0.1893, 0.2467]], "relaxed_in": "r²SCAN", "starting_structure": "a calculated one from the Alexandria database"}, "ground_state": {"method": "r²SCAN", "program": "dft", "energy_above_hull_meV_per_atom": 71, "magnetic_order": "none"}, "notes_on_the_results": {"notes": ["By Löwdin's projections, Nb's d orbitals hold 3.31 electrons, and dxy + dx²−y² − (dxz + dyz)/2 − dz² is +0.52, with z along the axis of Vzz. These counts move charge from anions to cations, so they compare only between sites with like neighbours, and to about 0.03 electron. A positive imbalance makes Vzz more positive, but uneven p orbitals, which aren't counted, often outweigh it.", "Where the asymmetry is near 1, Vzz's sign and axis say little.", "The remaining notes are on the crystal's structure and ground state.", "The crystal's relaxation began in space group Pbam with 14 atoms in the primitive cell, and didn't keep that symmetry.", "At its size, the gap in r²SCAN is typically 20 to 40% too narrow, by our tests, and can be under half the real one."]}, "run_times": {"this_property": ["r²SCAN single point with electric field gradients (28 atoms, 120 k-points): 62 s on 4 vCPUs (Intel Xeon).", "r²SCAN single point (28 atoms, 120 k-points): 1.8 min on 4 vCPUs (Intel Xeon).", "Together these used 11 vCPU-minutes."]}}